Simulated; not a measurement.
{"formula": "TiSnO4", "space_group": "Cm", "property": "point defect", "of": {"defect": "Nb on Ti's site", "site": ["Ti", "2a", 0.3414, 0, 0.8175]}, "method": {"name": "r²SCAN supercell at one k-point, searched from several starting structures in PBEsol, relaxed in VASP, given its energies by single points in our DFT code, corrected for its size, and set against HSE06's band edges", "program": "VASP 6.6.1 for the supercells' structures, with our DFT code for their energies, our DFT code for the band edges and the permittivity, and pydefect 0.10.1 for the correction", "known_error": "Twenty donors' levels were 0.15 eV from measured ones on average, but the seven deeper than 0.1 eV were 0.4 off and the worst 1.4; formation energies were 0.5 eV off for Schottky and Frenkel pairs, nearly all in halides, and a like calculation of neutral oxygen vacancies was 0.8 eV off. All those tests but the oxygen vacancies' had VASP's energies for the supercells, and not our DFT code's. The cells weren't relaxed again in our DFT code, which would usually change the energies only slightly. A capture's relaxation and emission peak are more sensitive to that."}, "notes": ["Only the nearest neighbours are listed, so longer bonds may be left out. In such a compound of Ti, HSE06's gap may be too wide as well as too narrow, and the levels' depths err with it. The edges' error also passes into the formation energies of charged states, and of those with a shallow or localised carrier.", "The remaining notes are on the crystal's structure and ground state.", "The gap in r²SCAN is typically 20 to 30% too narrow, by our tests."], "caution": "Some of these results are doubtful; see the notes after them.", "structure": {"cell": {"a": 9.078, "b": 6.603, "c": 7.346, "beta": 112.33}, "sites": [["Ti", "2a", 0, 0, 0], ["Ti", "2a", 0.02, 0, 0.5073], ["Ti", "2a", 0.3414, 0, 0.8175], ["Sn", "2a", 0.343, 0, 0.317], ["Sn", "2a", 0.6761, 0, 0.1499], ["Sn", "2a", 0.6811, 0, 0.6532], ["O", "2a", 0.1153, 0, 0.7772], ["O", "2a", 0.2446, 0, 0.5303], ["O", "2a", 0.4383, 0, 0.1052], ["O", "2a", 0.5667, 0, 0.8463], ["O", "2a", 0.7909, 0, 0.4534], ["O", "2a", 0.9136, 0, 0.1893], ["O", "4b", 0.0144, 0.297, 0.4802], ["O", "4b", 0.1692, 0.1922, 0.1442], ["O", "4b", 0.351, 0.3019, 0.829]], "relaxed_in": "r²SCAN", "starting_structure": "a calculated one from the Materials Project"}, "values": {"host_band_gap_eV": 3.67, "stable_charges": [1, 0], "further_charges_may_be_stable": true, "transition_levels": [{"charges": "+1/0", "above_valence_band_eV": 3.11, "below_conduction_band_eV": 0.56, "kind": "electron localised at the defect"}], "formation_energy_with_fermi_level_at_valence_band_top_eV": {"+1": -2.85, "0": 0.26}, "formation_energy_with_fermi_level_in_mid_gap_eV": -1.01, "growth_for_these_energies": {"favours_the_defect": "most", "chemical_potentials_from_elements_at_0_K_eV": {"Nb": -3.23, "Ti": -4.37}, "in_equilibrium_with": ["the phases into which the crystal would decompose, in its place", "solid SnO₂ from the Materials Project", "solid TiO₂ from the Materials Project", "solid SnNb₂O₆ from the Materials Project"]}, "unpaired_electrons": {"+1": 0, "0": 1}, "capture_of_a_carrier": {"charge_before": 0, "captures": "hole", "zero_phonon_line_eV": 3.11, "relaxation_energy_eV": 0.75, "mean_phonon_energy_meV": 74, "huang_rhys_factor": 10.1, "classical_barrier_to_nonradiative_capture_eV": 1.84, "emission_peak_if_radiative_eV": 2.36, "emission_width_at_300_K_eV": 0.59}}, "ground_state": {"method": "r²SCAN", "program": "our DFT code", "energy_above_hull_meV_per_atom": 34, "magnetic_order": "none"}, "notes_on_the_results": {"notes": ["Charges from +1 to −1 were calculated, in a supercell of 90 atoms whose images lie 9.9 Å apart. There, at one mean-value k-point, away from Γ, VASP relaxed 13 defect structures with PBEsol, and then, with r²SCAN, the best at each charge that the defect held. A relaxation stops, often at its first step in the second functional, once it is predicted to gain under 4 meV more in the first or 8 meV in the second, and that gain is counted. One that runs out of steps may have up to 50 meV left. The size correction (after Kumagai and Oba) uses a static permittivity of 19 to 59 by axis. Of three sites it is on the one that is lowest at a charge of +1, by 0.08 and 0.11 eV in PBEsol. Its other charges were started only there, and on another site its levels may differ.", "Aligned by the mean electrostatic potential, HSE06's valence-band top lies 0.76 eV below r²SCAN's, and its conduction-band bottom 0.50 eV above r²SCAN's, whose gap is 2.41 eV with the supercell's settings. These values leave out spin–orbit coupling, which hardly changes the ground state's gap. Unless it is said below, a deep level stays put while those edges move, so its depth changes by that edge's shift.", "The formation energies and levels are from single points in our DFT code with r²SCAN, at the same k-point, on the structures that VASP relaxed: the perfect cell's and the defect's at charges of +1, 0 and −1, and also as the trapped electron distorts it. The elements' energies are our DFT code's too, as the chemical potentials are. The structures, the spins, the orbitals that decide which states count and the relaxation that follows a capture are VASP's. So are r²SCAN's own gap and band edges above, and the energy by which the perfect crystal traps a carrier, which therefore compares only roughly with the energies here.", "At the level (+1/0) the electron is localised on a single Ti (one with 6 O neighbours). Its energy is taken from the orbital that it fills, in the distorted cell with that orbital empty, since r²SCAN would spread it out, and moves with the conduction-band bottom from r²SCAN to HSE06. It isn't known whether the defect can turn negative, since no starting structure put a second electron into the first one's distortion.", "At a charge of +1, it has 6 O at 1.97 to 2.05 Å, where Ti had 6 O at 1.95 to 2.00 Å. At a charge of 0 the defect has the localised electron. 58% of its orbital is on one Ti, with 23% on one Nb nearby. The Ti's 6 bonds to O, of 1.92 to 2.05 Å, change by between −0.02 and +0.08 Å.", "These energies put the crystal 34 meV per atom above its competing phases of other formulas, so it is taken as level with them, which narrows the chemical potentials' range or fixes them.", "At a charge of 0 the defect can capture a hole from the valence-band top, which frees 3.11 eV. The atoms then move, by 1.5 amu^½ Å in mass-weighted distance, and give 0.75 eV to phonons, so the emission peaks at 2.36 eV. Of that relaxation, 0.28 eV is the correction for the cell's size, mostly for the ions' polarisation beyond it. The motion and its forces are only those within the cell. By the forces that set off that motion, the phonons' mean energy is 74 meV, and so the Huang–Rhys factor is 10. That makes the band 0.56 eV wide at half its height in the cold, and 0.59 eV at 300 K. The two states' parabolas cross 1.8 eV up, which is the classical barrier to capture without light. Any error in HSE06's gap passes into these energies. Stiff modes rule the phonons' mean energy, so the Huang–Rhys factor is a lower bound. This isn't the light of a transition within Nb's own d or f shells, which wasn't calculated. The hole is taken from its band's edge, though by this method it first traps itself in this crystal, by 0.37 eV, which would lower the zero-phonon line by as much. In our tests in GaN, this method's emission peaks were 0.15 to 0.9 eV too low.", "Where Nb has a partly filled d or f shell, its levels are less sure, since r²SCAN misplaces such a shell. At a charge of −1 the extra electrons spread widely from each of the search's usual starting structures that settled in PBEsol, whose conduction band lies too low. So four distorted starting structures were relaxed again at a k-point where that band lies 0.23 eV higher. None gave a settled structure with those electrons localised in the gap. A DX centre isn't ruled out.", "By this method an electron also traps itself in the perfect crystal, by 0.29 eV, so no more than the rest of its depth binds it to the defect.", "O₂ is taken as no richer than at 1000 K and 1 bar, and all else is at 0 K. With the Fermi level less than 2.85 eV above the valence-band top its energy is below zero, so it would form until it had pushed the Fermi level back.", "The remaining notes are on the crystal's structure and ground state.", "Another structure of this formula, one from the Materials Project in space group Cmmm, lies 9 meV per atom below the crystal."]}, "run_times": {"this_property": ["Our DFT code, r²SCAN single point (18 atoms, 48 k-points): 13 s on 4 vCPUs (AMD EPYC).", "Our DFT code, HSE06 single point (18 atoms, 48 k-points): 56 s on 16 vCPUs (AMD EPYC).", "Our DFT code, r²SCAN single point with band energies (18 atoms, 100 k-points, bands at 4 k-points): 22 s on 4 vCPUs (AMD EPYC).", "Our DFT code, r²SCAN DFPT Γ-point phonons, permittivity and Born charges with their ground state (18 atoms, 75 k-points, further k-points of its own for the field's response): 65 s on 16 vCPUs (AMD EPYC).", "pydefect, finite-size charge corrections, 22 runs: 2 to 5 s each on 4 vCPUs, summing to 55 s.", "Our DFT code, r²SCAN single point, 5 runs (90 atoms, 1 k-point): from 22 s (charged cell) to 1.9 min (spin-polarised) on 4 vCPUs (Intel Xeon), summing to 4.8 min.", "Our DFT code, r²SCAN single point with band energies (18 atoms, 100 k-points, bands at 15 k-points): 51 s on 4 vCPUs (Intel Xeon).", "Its runs, timed or not, include those on the perfect crystal, and any on an element, but not those behind its hull of competing phases."]}}